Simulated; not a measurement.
{"formula": "TmRe2", "space_group": "P6_3/mmc", "property": "orbital make-up of the electronic states", "method": {"name": "r²SCAN, with Löwdin's projections of the states", "program": "our DFT code", "known_error": "In our tests on 61 crystals, our DFT code and VASP agreed within 0.05 eV on a centre and 1 point on a share nine times in ten, but another choice of orbitals often changes a share by 10 to 60% of itself, and typically moves a centre by 0.1 eV, or by 0.3 for an early metal's d and 0.7 for a metal's p."}, "notes": ["Our DFT code projects the states on free atoms' orbitals, made orthogonal by Löwdin's method, and our own script averages over energy, so counts and shares are approximate.", "A shell's centre is the mean energy of the middle 80% of its filled states, over all its element's atoms, and its marks are the means around their 10% and 90% points. Its count includes its share of the bonds, so a formally empty shell has one too.", "Energies are from the Fermi level, and states are counted down to −12 eV, or −17 for Tm 5d. A shell may have gaps between its marks, so its centre is a mean and needn't be a level. Weight in a distant band can pull a mark far out, and the centre too.", "Densities of states are of both spins, and are converged to about 5%, except beside narrow peaks and in dips. Those at the Fermi level are averaged over about 0.1 eV, so beside a steep edge they take in its tail.", "The rest of the states lies in shells that aren't named, such as most elements' outer s, or in no orbital, as between the atoms. Most metals' empty p shells aren't projected on, so their neighbours' counts and shares take in part of that weight.", "The d shell of Tm is wide enough to take in part of the neighbours' states, so its weight in the filled states and at the Fermi level can be too high.", "These states are calculated without spin–orbit coupling, which would split Re 5d.", "The remaining notes are on the crystal's structure and ground state.", "Tm is calculated as trivalent, with its 4f electrons held in the core, so their moment and levels are left out. Its PAW file is pslibrary's, regenerated with an added f projector that was set by agreement with VASP.", "The ground state's values with spin–orbit coupling are our DFT code's without it, plus the changes that VASP finds in r²SCAN, since our DFT code can't add it with our PAW files that hold 4f electrons in the core."], "structure": {"cell": {"a": 5.36, "c": 8.731}, "sites": [["Tm", "4f", "1/3", "2/3", 0.0618], ["Re", "2a", 0, 0, 0], ["Re", "6h", 0.8289, 0.6578, 0.25]], "relaxed_in": "r²SCAN", "starting_structure": "a calculated one from the Materials Project"}, "values": {"filled_shells": {"Tm 5d": {"electrons_per_atom": 2.2, "centre_eV": -2.39, "lower_mark_eV": -5.0, "upper_mark_eV": -0.6}, "Re 5d": {"electrons_per_atom": 5.9, "centre_eV": -2.84, "lower_mark_eV": -4.9, "upper_mark_eV": -0.9}}, "states_at_the_fermi_level_per_eV_per_atom": 0.69, "mean_states_per_eV_per_atom_in_ranges_from_the_fermi_level": {"−1.5 to 0 eV": 0.79, "−0.3 to 0 eV": 0.49, "0 to 0.3 eV": 0.81, "0 to 1.5 eV": 0.83}, "shares_at_the_fermi_level_percent": {"Re 5d": 71, "Tm 5d": 18, "the rest": 11}, "states_at_the_fermi_level_per_eV_per_atom_of_its_element": {"Tm 5d": 0.37, "Re 5d": 0.74}}, "ground_state": {"method": "r²SCAN", "program": "our DFT code", "energy_above_hull_meV_per_atom": 0, "magnetic_order_without_4f_moments": "none"}, "notes_on_the_results": {"notes": ["Within 1.5 eV of the Fermi level the density of states, per eV and atom and averaged over about 0.1 eV, is highest (1.09) at the lower end of that range. Within 1.5 eV of the Fermi level it is lowest (0.41) at −0.25 eV."]}, "run_times": {"this_property": ["Our DFT code, r²SCAN single point with density of states (12 atoms, 256 k-points, 1,568-point k-mesh for the density of states): 22 s on 16 vCPUs (AMD EPYC)."]}}